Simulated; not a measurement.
{"formula": "Cr2Ru5", "space_group": "C2/c", "property": "relaxed structure and formation energy", "method": {"name": "r²SCAN", "program": "dft", "known_error": "On magnetic metals in our tests, it missed measured formation enthalpies by 0.08 eV per atom and volumes by 2% on average. Its competing phases and elements may have used any of our builds. Put on one zero, their energies agreed within 0.13 meV per atom in nine of ten, but about one magnetic run in fifty ended in another state."}, "notes": ["A learned potential took the relaxation's first steps, and DFT finished it. No distortion of lower symmetry was looked for, except any that an order of spins or orbitals brings, so the crystal may be unstable against one.", "The hull is built from a list of measured and predicted phases of these elements, in the same method. Most of those were relaxed by a learned potential and then loosely by DFT, which in a few left the potential's cell as it was.", "In our tests the cohesive energies of 22 transition metals missed by 0.4 eV per atom on average, and a compound carries its elements' errors in proportion.", "The states at the Fermi level are averaged over about 0.1 eV.", "A label such as Ru1 counts that element's sites, in the structure's order.", "The formation energy is relative to antiferromagnetic bcc Cr and hcp Ru.", "Our list of phases has no other structure of this formula, so none was compared.", "r²SCAN puts the magnetic metals Cr, Fe and Co too low in energy beside many of their compounds, so one that has been made can seem unstable, most of all where that element is among its competing phases. In our tests, the formation energies of CoSb, Co₂P, Zr₂Co, HfCo₂, FeGe, FeSi and Cr₃Si lay about 0.1 to 0.2 eV per atom above measured ones, but those of Pt's alloys with Cr or Fe (CrPt₃, FePt, FePt₃ and Fe₃Pt) lay about as far below.", "r²SCAN can give a metal moments that are too large, or that the real one lacks, and can choose the wrong order."], "caution": "Some of these results are doubtful; see the notes after them.", "values": {"formation_energy_eV_per_atom": 0.067, "energy_above_hull_meV_per_atom": 67, "cohesive_energy_eV_per_atom": 5.43, "band_gap_eV": 0.0, "states_at_fermi_level_per_eV_per_atom": 0.93, "unenhanced_sommerfeld_coefficient_mJ_per_K2_per_mol_of_atoms": 2.2, "density_g_per_cm3": 10.84, "volume_Å3_per_atom": 13.34, "magnetic_order": "antiferromagnetic", "kind_of_order_is_decided_in_this_method": true, "net_moment_μB_per_formula_unit": 0.0, "dimensions_of_bonding": 3, "is_polar": false, "nearest_neighbours_Å": {"Cr–Ru": 2.6, "Ru–Ru": 2.6}, "neighbours": {"Cr": "10 Ru at 2.60 to 2.69 Å and 2 Cr at 2.64 and 2.68 Å [anticuboctahedron]", "Ru1": "6 Ru (2 at 2.61, 2 at 2.66 and 2 at 2.69 Å) and 6 Cr (2 at 2.64, 2 at 2.67 and 2 at 2.69 Å) [anticuboctahedron]", "Ru2": "8 Ru at 2.60 to 2.70 Å and 4 Cr at 2.64 to 2.69 Å [anticuboctahedron]", "Ru3": "3 Cr (1 at 2.60, 1 at 2.67 and 1 at 2.69 Å) and 9 Ru at 2.60 to 2.70 Å [anticuboctahedron]"}, "lowest_mixture_of_other_formulas": [{"formula": "Ru", "share_of_atoms": 0.714}, {"formula": "Cr", "share_of_atoms": 0.286}], "energy_above_that_mixture_meV_per_atom": 67}, "structure": {"cell": {"a": 11.76, "b": 4.647, "c": 6.861, "beta": 95.08}, "sites": [["Cr", "8f", 0.0716, 0.1658, 0.1087], ["Ru", "4e", 0, 0.6684, 0.25], ["Ru", "8f", 0.1444, 0.333, 0.4664], ["Ru", "8f", 0.2121, 0.165, 0.8193]], "relaxed_in": "r²SCAN", "before_relaxation": {"source": "a calculated one from the Alexandria database", "space_group": "C2/c", "cell": {"a": 11.732, "b": 4.666, "c": 6.851, "beta": 95.22}, "sites": [["Cr", "8f", 0.0703, 0.1603, 0.1076], ["Ru", "4e", 0, 0.6763, 0.25], ["Ru", "8f", 0.1407, 0.3276, 0.4623], ["Ru", "8f", 0.2127, 0.1629, 0.8192]]}}, "notes_on_the_results": {"notes": ["The relaxed crystal is itself among the listed phases, one from Alexandria.", "In its magnetic order, a distortion strains the crystal by up to 0.3% and shifts atoms by up to 0.02 Å, which is averaged out in the structure that is given."]}, "run_times": {"relaxation_and_ground_state": ["The learned potential PET-OMat, first guess at the structure, which DFT may not use (14 atoms): 11 s on 4 vCPUs (AMD EPYC).", "r²SCAN single point (14 atoms, 50 k-points, spin-polarised): 29 s on 4 vCPUs (Intel Xeon 6975P-C).", "r²SCAN single point (14 atoms, 200 k-points, spin-polarised, light settings): 37 s on 16 vCPUs (AMD EPYC).", "r²SCAN relaxation, 3 runs (spin-polarised, 6 steps): from 28 s (14 atoms, 240 k-points) to 71 s (28 atoms, 120 k-points) on 16 vCPUs (AMD EPYC), summing to 2.5 min.", "r²SCAN single point, 5 runs (light settings): from 13 s (14 atoms, 200 k-points) to 2.3 min (28 atoms, 100 k-points, spin-polarised) on 4 vCPUs, summing to 6.2 min.", "r²SCAN single point, 13 runs (spin-polarised): from 12 s (28 atoms, 100 k-points, light settings) to 1.8 min (28 atoms, 280 k-points) on 16 vCPUs, summing to 7.2 min.", "r²SCAN single point with band energies, 2 runs (28 atoms, 280 k-points, bands at 179 k-points, spin-polarised): 3.0 to 3.1 min each on 16 vCPUs (AMD EPYC).", "Together these used 4.8 vCPU-hours."]}}